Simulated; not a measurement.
{"formula": "RbAtBr4", "space_group": "C2/c", "property": "effective masses", "method": {"name": "r²SCAN+rVV10 without spin–orbit coupling or phonons, as the bare bands' conductivity masses, averaged over each edge's carriers at 300 K", "program": "The DFT code and BoltzTraP2 26.3.1", "known_error": "Without spin–orbit coupling, masses in compounds of Tl, Pb, Bi, Po or At can be far off, and in our tests on two lead chalcogenides were about four times the measured ones or more."}, "notes": ["A carrier's mass is the harmonic mean over directions.", "The distance to the next band is the least at one k-point, among the states within 0.1 eV of the edge.", "Spin–orbit coupling on its heavy atoms can change the masses markedly.", "Coordinates of k are in the reciprocal axes of the conventional cell.", "The remaining notes are on the crystal's structure and ground state.", "Nearly all the compounds of At from which the hull is built are copies of like elements' compounds, so a missing competing phase is likelier than usual.", "Spin–orbit coupling, left out unless a result names it, is strong in At. In our r²SCAN tests it raised four astatides' formation energies by 0.2 eV per At atom, lowered KAtF₄'s by as much, and narrowed the astatides' gaps by up to 0.9 eV.", "The gap of a halide in r²SCAN+rVV10 is typically 25 to 35% too narrow, by our tests.", "With spin–orbit coupling a gap in r²SCAN+rVV10 is usually too narrow, so it needn't be nearer the real one than the gap without."], "caution": "Some of these results are doubtful; see the notes after them.", "structure": {"cell": {"a": 13.15, "b": 5.977, "c": 11.204, "beta": 98.23}, "sites": [["Rb", "4e", 0, 0.2475, 0.25], ["At", "4c", 0.25, 0.25, 0], ["Br", "8f", 0.0427, 0.2459, 0.9212], ["Br", "8f", 0.229, 0.103, 0.6534]], "relaxed_in": "r²SCAN+rVV10", "starting_structure": "a guess, made by putting other elements into another crystal's structure, with its cell estimated from like compounds, by learned potentials and a fit to DFT's volumes"}, "values": {"electron_mass_mₑ": 2.1, "electron_masses_by_direction_mₑ": {"at 3° from the normal to the bc plane": 1.5, "along b": 2.0, "at 3° from c": 3.4}, "electron_density_of_states_mass_mₑ": 5.5, "effective_density_of_conduction_states_at_300_K_per_cm3": 3.2e+20, "conduction_bottom_at": "near k = (0.44, 0.32, 0.07)", "distance_to_the_next_conduction_band_eV": 0.01, "hole_mass_mₑ": 2.7, "hole_masses_by_direction_mₑ": {"along b": 2.3, "at 7° from [101]": 2.7, "at 16° from [10−1]": 3.6}, "hole_density_of_states_mass_mₑ": 6.3, "effective_density_of_valence_states_at_300_K_per_cm3": 4e+20, "valence_top_at": "near k = (0.58, 0.43, 0.18)", "distance_to_the_next_valence_band_eV": 0.06}, "ground_state": {"method": "r²SCAN+rVV10", "program": "dft", "energy_above_hull_meV_per_atom": 0, "magnetic_order": "none"}, "notes_on_the_results": {"notes": ["The conduction band comes within 0.02 eV of its bottom at the zone-boundary point k = (0.5, 0.5, −0.5) too.", "The valence band comes within 0.02 eV of its top at the zone-boundary point k = (0.5, 0.5, −0.5) too.", "HSE06 puts the conduction bottom near k = (0.52, 0.38, 0.13), so the electrons' masses may differ from these.", "HSE06 puts the valence top near k = (0.52, 0.38, 0.13), so the holes' masses may differ from these.", "With spin–orbit coupling the conduction bottom is at Γ, so the electrons' masses may differ from these."]}, "run_times": {"this_property": ["r²SCAN+rVV10 single point with band energies, 6 runs (12 atoms, 24 k-points): from 20 s (bands at 43 k-points) to 71 s (bands at 320 k-points) on 16 vCPUs (Intel Xeon), summing to 4.6 min.", "r²SCAN+rVV10 single point with band energies (12 atoms, 24 k-points, bands at 2 k-points): 38 s on 4 vCPUs (Intel Xeon).", "BoltzTraP2, band interpolation and Boltzmann transport (12 atoms, 6 bands, 659 irreducible k-points): 34 s on 4 vCPUs (AMD EPYC).", "Together these used 78 vCPU-minutes."]}}